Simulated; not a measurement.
{"formula": "Sc3IrO", "space_group": "Cmcm", "property": "surface energy and work function", "of": {"face": "(1 0 0)", "termination": "Sc3IrO, with Sc3IrO at 1.65 Å beneath it as cut"}, "method": {"name": "r²SCAN on a slab", "program": "dft", "known_error": "In our r²SCAN tests, work functions were 0.2 eV too low on average and up to 0.7 (37 faces of 16 crystals), and five elements' mean surface energies within 21% of measurement; compounds' are untested."}, "notes": ["The surface stress is rough: in our test on one face of a metal, it went from 0.8 to 1.9 N/m with the mesh and the thickness.", "The cut breaks 32.7 Sc–Sc (3.15 to 3.31 Å), 12.3 Sc–Ir (2.71 to 2.73 Å) and 8.2 Sc–O (2.31 Å) bonds per nm², for the two new faces together.", "The slab is bare and stoichiometric. A learned potential (PET-OMat) chose its cut and starting positions, from which r²SCAN relaxed it. A reconstruction may have been missed, and no other thickness was tried.", "The values leave out spin–orbit coupling."], "caution": "The crystal's structure or ground state is in some doubt; see the notes after the results.", "values": {"surface_energy_J_per_m2": 1.47, "work_function_eV": 3.31, "tensile_surface_stress_averaged_over_directions_N_per_m": 1.9, "outer_atoms_move_out_from_slab_middle_A": {"O": -0.27, "Sc": -0.01, "Ir": -0.39}}, "structure": {"cell": {"a": 3.294, "b": 11.535, "c": 8.476}, "sites": [["Sc", "4c", 0, 0.0531, 0.25], ["Sc", "8f", 0, 0.3665, 0.0598], ["Ir", "4c", 0, 0.74, 0.25], ["O", "4a", 0, 0, 0]], "relaxed_in": "r²SCAN", "starting_structure": "a calculated one from the Alexandria database", "slab": {"atoms": 70, "thickness_A": 11.5, "surface_cell": {"a": 8.48, "b": 11.54, "gamma": 90.0}}}, "ground_state": {"method": "r²SCAN", "program": "dft", "energy_above_hull_meV_per_atom": 40, "magnetic_order": "none"}, "notes_on_the_results": {"notes": ["The remaining notes are on the crystal's structure and ground state.", "Another structure of this formula, one built by analogy with a form of Sc₃AuO, in space group R-3c, lies 21 meV per atom below the crystal."]}, "run_times": {"this_property": ["The learned potential PET-OMat, first guess at the structure, which DFT may not use (10 atoms): 6 s on 4 vCPUs (AMD EPYC).", "The learned potential PET-OMat, screening and relaxations of candidate slabs, 4 runs (at most 112 atoms): from 32 s (1 face) to 4.3 min (13 faces) on 16 vCPUs, summing to 7.1 min.", "r²SCAN relaxation in a fixed cell (50 atoms, 25 k-points, cell with vacuum, 6 steps): 56 s on 16 vCPUs (AMD EPYC).", "r²SCAN single point, 2 runs: 15 s (10 atoms, 1,456 k-points) and 49 s (50 atoms, 56 k-points, cell with vacuum) on 16 vCPUs (AMD EPYC).", "r²SCAN single point (20 atoms, 720 k-points): 81 s on 4 vCPUs (AMD EPYC 9R45).", "r²SCAN relaxation in a fixed cell, 3 runs (cell with vacuum, 6 steps): from 49 s (20 atoms, 121 k-points) to 1.8 min (70 atoms, 20 k-points) on 16 vCPUs, summing to 3.8 min.", "r²SCAN single point, 5 runs: from 44 s (10 atoms, 1,360 k-points) to 88 s (70 atoms, 35 k-points, cell with vacuum) on 16 vCPUs, summing to 6.1 min.", "Together these used 5.2 vCPU-hours.", "These runs were for 4 cuts of its faces together."]}}